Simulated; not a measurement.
{"formula": "Pr2NCl3", "space_group": "Ibam", "property": "infrared spectrum", "method": {"name": "r²SCAN, from the harmonic vibrations at Γ and the Born charges", "program": "our DFT code", "known_error": "In our tests of r²SCAN on 200 measured infrared and Raman lines of 41 crystals, half of the frequencies were within 1.6% and nine in ten within 7%, soft ones worst, but no intensity was compared with a measurement; none of those tests used our PAW files with 4f in the core."}, "notes": ["By symmetry, the optical modes are 4Ag + 6B1g + 4B2g + 4B3g, seen in Raman spectra alone; 3B1u + 5B2u + 5B3u, seen in infrared spectra alone; and 2Au, seen in neither.", "Only a few kinds of bond are examined in naming a mode's motion, so it may also stretch others.", "The lines are at their harmonic, transverse frequencies, and a negative one is imaginary. Stability away from Γ wasn't calculated. Intensities are areas, averaged over directions and for a mole of the formula as it's written. A relative one has the largest as 100, and is null where symmetry forbids the line. Brackets give the direction of the field that is absorbed. Only the main shares of the kinetic energy are given.", "The remaining notes are on the crystal's structure and ground state.", "Pr is calculated as trivalent, with its 4f electrons held in the core, so their moment and levels are left out. Its PAW file is pslibrary's, regenerated with an added f projector that was set by agreement with VASP.", "The gap in r²SCAN is usually too narrow, but the 4f levels that are left out, above all Pr's and Tb's, can really lie inside a wide gap, and make the real one narrower still."], "values": {"infrared_active_lines": 13, "strongest_line_cm-1": null, "as_calculated_for_the_unstable_structure": {"strongest_line_cm-1": 423, "its_intensity_km_per_mol": 1573, "total_intensity_km_per_mol": 3688, "highest_polar_longitudinal_frequency_cm-1": 566, "lines": [{"frequency_cm-1": -34, "symmetry": "B1u (∥ c)", "relative_intensity": 8, "raman_active": false, "kinetic_energy": "Cl 83%, Pr 17%"}, {"frequency_cm-1": 59, "symmetry": "Au", "relative_intensity": null, "raman_active": false, "kinetic_energy": "Cl 97%"}, {"frequency_cm-1": 68, "symmetry": "B2g", "relative_intensity": null, "raman_active": true, "kinetic_energy": "Cl 66%, Pr 33%"}, {"frequency_cm-1": 70, "symmetry": "B3u (∥ a)", "relative_intensity": 0, "raman_active": false, "kinetic_energy": "Cl 68%, Pr 30%"}, {"frequency_cm-1": 75, "symmetry": "B1g", "relative_intensity": null, "raman_active": true, "kinetic_energy": "Pr 92%"}, {"frequency_cm-1": 88, "symmetry": "Ag", "relative_intensity": null, "raman_active": true, "kinetic_energy": "Cl 96%"}, {"frequency_cm-1": 89, "symmetry": "B3g", "relative_intensity": null, "raman_active": true, "kinetic_energy": "Pr 85%"}, {"frequency_cm-1": 107, "symmetry": "B1g", "relative_intensity": null, "raman_active": true, "kinetic_energy": "Cl 88%"}, {"frequency_cm-1": 107, "symmetry": "B2g", "relative_intensity": null, "raman_active": true, "kinetic_energy": "Pr 51%, Cl 49%"}, {"frequency_cm-1": 109, "symmetry": "B2u (∥ b)", "relative_intensity": 0, "raman_active": false, "kinetic_energy": "Pr 61%, Cl 37%"}, {"frequency_cm-1": 126, "symmetry": "B2u (∥ b)", "relative_intensity": 5, "raman_active": false, "kinetic_energy": "Cl 81%, Pr 19%"}, {"frequency_cm-1": 129, "symmetry": "B1u (∥ c)", "relative_intensity": 4, "raman_active": false, "kinetic_energy": "Cl 90%"}, {"frequency_cm-1": 132, "symmetry": "B3g", "relative_intensity": null, "raman_active": true, "kinetic_energy": "Cl 86%"}, {"frequency_cm-1": 135, "symmetry": "B3u (∥ a)", "relative_intensity": 0, "raman_active": false, "kinetic_energy": "Pr 76%, Cl 24%"}, {"frequency_cm-1": 147, "symmetry": "Ag", "relative_intensity": null, "raman_active": true, "kinetic_energy": "Pr 93%"}, {"frequency_cm-1": 150, "symmetry": "B2u (∥ b)", "relative_intensity": 2, "raman_active": false, "kinetic_energy": "Cl 67%, Pr 33%"}, {"frequency_cm-1": 156, "symmetry": "B2g", "relative_intensity": null, "raman_active": true, "kinetic_energy": "Cl 85%, Pr 15%"}, {"frequency_cm-1": 160, "symmetry": "B3g", "relative_intensity": null, "raman_active": true, "kinetic_energy": "Cl 97%"}, {"frequency_cm-1": 178, "symmetry": "Au", "relative_intensity": null, "raman_active": false, "kinetic_energy": "Pr 97%"}, {"frequency_cm-1": 181, "symmetry": "B1g", "relative_intensity": null, "raman_active": true, "kinetic_energy": "Pr 88%"}, {"frequency_cm-1": 191, "symmetry": "B3u (∥ a)", "relative_intensity": 25, "raman_active": false, "kinetic_energy": "Cl 82%, Pr 17%"}, {"frequency_cm-1": 207, "symmetry": "B3u (∥ a)", "relative_intensity": 3, "raman_active": false, "kinetic_energy": "Cl 97%"}, {"frequency_cm-1": 211, "symmetry": "Ag", "relative_intensity": null, "raman_active": true, "kinetic_energy": "Pr 100%"}, {"frequency_cm-1": 216, "symmetry": "B2u (∥ b)", "relative_intensity": 20, "raman_active": false, "kinetic_energy": "Cl 85%"}, {"frequency_cm-1": 225, "symmetry": "Ag", "relative_intensity": null, "raman_active": true, "kinetic_energy": "Cl 96%"}, {"frequency_cm-1": 228, "symmetry": "B1g", "relative_intensity": null, "raman_active": true, "kinetic_energy": "Cl 92%"}, {"frequency_cm-1": 288, "symmetry": "B1g", "relative_intensity": null, "raman_active": true, "kinetic_energy": "Cl 99%"}, {"frequency_cm-1": 389, "symmetry": "B3g", "relative_intensity": null, "raman_active": true, "kinetic_energy": "N 96%", "motion": "stretches Pr–N"}, {"frequency_cm-1": 410, "symmetry": "B2g", "relative_intensity": null, "raman_active": true, "kinetic_energy": "N 98%", "motion": "stretches Pr–N"}, {"frequency_cm-1": 423, "symmetry": "B1u (∥ c)", "relative_intensity": 100, "raman_active": false, "kinetic_energy": "N 96%", "motion": "stretches Pr–N"}, {"frequency_cm-1": 487, "symmetry": "B3u (∥ a)", "relative_intensity": 32, "raman_active": false, "kinetic_energy": "N 93%", "motion": "stretches Pr–N"}, {"frequency_cm-1": 516, "symmetry": "B2u (∥ b)", "relative_intensity": 34, "raman_active": false, "kinetic_energy": "N 93%", "motion": "stretches Pr–N"}, {"frequency_cm-1": 611, "symmetry": "B1g", "relative_intensity": null, "raman_active": true, "kinetic_energy": "N 98%", "motion": "stretches Pr–N"}]}}, "structure": {"cell": {"a": 6.882, "b": 13.656, "c": 6.196}, "sites": [["Pr", "8j", 0.1769, 0.0933, 0], ["N", "4a", 0, 0, 0.25], ["Cl", "4b", 0.5, 0, 0.25], ["Cl", "8j", 0.1805, 0.7987, 0]], "relaxed_in": "r²SCAN", "starting_structure": "a calculated one from the Materials Project"}, "ground_state": {"method": "r²SCAN", "program": "our DFT code", "energy_above_hull_meV_per_atom": 0, "magnetic_order_without_4f_moments": "none"}, "notes_on_the_results": {"notes": ["No line or strength counts as a value, since the structure is unstable.", "The Born charges, as means over directions and each element's atoms, are 3.79 for Pr, −3.38 for N and −1.40 for Cl. A line's dipole needn't follow from the mean Born charges, since their principal values run from −4.50 to −2.76 for N and from −2.21 to −0.72 for Cl.", "An imaginary frequency means that in r²SCAN the crystal would distort along that vibration. Moving the atoms along the vibration at 34i cm⁻¹ would lower the space group to Iba2."]}, "run_times": {"this_property": ["Our DFT code, r²SCAN DFPT Γ-point phonons, permittivity and Born charges with their ground state (12 atoms, 32 k-points, 64-point k-mesh for the field's response in a reduced basis, 240-point k-mesh for the sum of the electric susceptibility): 2.2 min on 16 vCPUs (AMD EPYC)."]}}